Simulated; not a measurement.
{"step": "Rh(cyclo[CCH2CH2CHCHCH2CH2CH])(Cp)* → Rh(Cp)* + cyclo[CCH2CH2CHCHCH2CH2CH]*", "abbreviations": {"Cp": "cyclopentadienyl, C5H5"}, "face": "Rh(211)", "about": "Part of a network of reactions for the thermal atomic layer deposition of Rh on itself. The slab was cut from the crystal at rev-vdW-DF2's lattice (a = 3.811 Å), and is 8.4 Å thick, with its lowest 50% of atoms held. It has (111) terraces three atoms wide, between (100) steps. In rev-vdW-DF2's tests of this slab with Cl, CO and an adatom, a finer k-mesh than the energies' moved an energy of adsorption by up to 0.02 eV (1.3%), a wider cell (where the site was the same) by 0.006 eV (0.4%), and more held layers by 0.03 eV (1.7%), where the percentages are of those energies' mean size. The clean slab has no moment in rev-vdW-DF2, but r²SCAN+rVV10 has a magnetic state that is 2 meV an atom lower, which isn't used.", "method": "Plane-wave PAW DFT in our DFT code. rev-vdW-DF2 made the structures and vibrations, from starts that learned potentials proposed, and r²SCAN+rVV10, optB88-vdW and RPBE are single points on those structures. optB88-vdW is close kin to rev-vdW-DF2, so their agreement shows little, and RPBE has no dispersion, so it binds large fragments too weakly. A star marks what is adsorbed. Each fragment is alone in its cell on a clean face, where a film that grows is crowded and rough. Energies are electronic, with no zero-point energy unless they say so. The slab is Rh120, with its lowest 60 atoms held, in a cell of 1.78 nm² by 25 Å, with a dipole correction. Its k-mesh is 2×2 shifted for structures and 2×2 shifted for energies, which are extrapolated from a Gaussian smearing of 0.2 eV. Each energy had a search for lower electronic states. rev-vdW-DF2's also tested for a magnet, and the other methods have spin only where it found one. Wavenumbers are with the slab held still, so by the reduced mass the stretch of a bond to one of its atoms is too low, by up to about half where that atom is much the lighter. Reactants and products are each at their lowest found, and apart, from runs that aren't among those timed here. Atoms count as bonded within 1.22 times the sum of their covalent radii plus 0.1 Å, and hollows of different stacking aren't told apart.", "search": "The learned potential PET-MAD began 96 scans, and refined the lowest, which it also tried at 72 other places. Another learned potential climbed from 32 copies of the lowest tops. A second search began from a low pose of Rh(cyclo[CCH2CH2CHCHCH2CH2CH])(Cp)* that DFT had relaxed. DFT tried 3 of the lowest paths, and a lower one may exist. Moves between sites and conformers are taken to be faster than the step. One calculator jumped between all these structures, which is the likely cause of any warning on its trajectory's energy. This is a second and harder search, whose top is given in place of the first one's.", "known_errors": ["Against 15 barriers of small molecules on Ru, Rh, Ir and NiAl, derived from measurements (three are those of functionals that match molecular beams, one of them RPBE), the mean absolute error was 0.41 eV (46% of the mean size) in rev-vdW-DF2, 0.50 (55%) in r²SCAN+rVV10, 0.35 (39%) in optB88-vdW and 0.16 (18%) in RPBE. On average rev-vdW-DF2 put the 7 from the gas 0.56 eV (77%) too low, the 5 splittings on the surface 0.29 eV (31%) too low and the 3 recombinations 0.28 eV (22%) too high. In rev-vdW-DF2, 29 differences between them of over 0.2 eV (0.87 on average) were 58% off, and 86% had the right sign. So rev-vdW-DF2 missed our pass mark (0.2 eV and 25%, with differences under 50% off and 85% right in sign). RPBE met it. Trends between faces are barely tested. No measured case had a halogen, a precursor or a large ligand, or was on Mo or a silicide.", "In all 26 whole reactions that were checked against tabulated enthalpies (of metal halides, carbonyls and RuO₄), all four methods put the way from the gaseous precursor to the film too far uphill, by a mean 1.6 to 1.9 eV a molecule (47% to 57% of the mean size). Their spread doesn't show this error, and how it's shared among the steps is unknown.", "A random 162 steps were searched again on PET-MAD alone, about three times as hard and from another seed. In rev-vdW-DF2 its top was over 0.1 eV lower (about 14% of a typical barrier) in 24, and that much higher in 11. Only 10 of the lower ones were converged saddles that lead to the products, and those were at most 0.5 eV lower.", "As a test of the program alone, VASP made r²SCAN+rVV10 single points on the same structures for 1099 steps of smaller fragments without spin. Its barriers differed from our DFT code's by a mean 0.004 eV (0.6% of their mean size), and by at most 0.03."], "outcome": "The top is a saddle that was converged on DFT's forces, with a negative curvature along its mode. DFT relaxations from its two sides gave the structures before and after it. Those could stop at 0.05 eV/Å, so either may be a shelf and no true minimum.", "top_above_the_reactants_eV": {"rev-vdW-DF2": 0.29, "r²SCAN+rVV10": 0.32, "optB88-vdW": 0.32, "RPBE": 0.29, "range": "0.03 eV, 10% of their mean size (0.03 eV without RPBE)"}, "reaction_energy_eV": {"rev-vdW-DF2": -0.21, "r²SCAN+rVV10": -0.23, "optB88-vdW": -0.15, "RPBE": -0.41, "range": "0.26 eV, 104% of their mean size (0.08 eV without RPBE)", "signs": "agree"}, "rates": {"about": "By transition-state theory, at kT/h over the highest in free energy of the top and the two sides, with no tunnelling, diffusion or count of equivalent paths. Where two fragments meet, a constant is per site, and is to be multiplied by both coverages. The adsorbate's atoms vibrate harmonically on a rigid slab, with imaginary modes and those under 50 cm⁻¹ raised to that, which understates the entropy of what is loosely bound.", "°C": [200, 300, 400], "forward": {"rev-vdW-DF2_zero_point_change_to_the_top_eV": -0.05, "rev-vdW-DF2_prefactor_over_the_top_at_300_°C_per_s": "1.1e+13", "log10_rate_constant_per_s": {"rev-vdW-DF2": [10.5, 11.0, 11.3], "r²SCAN+rVV10": [10.1, 10.7, 11.0], "optB88-vdW": [10.2, 10.7, 11.1], "RPBE": [10.4, 10.9, 11.3], "range": [0.4, 0.3, 0.3], "range_without_RPBE": [0.4, 0.3, 0.3]}}, "backward": {"rev-vdW-DF2_zero_point_change_to_the_top_eV": -0.04, "rev-vdW-DF2_prefactor_over_the_top_at_300_°C_per_s": "9.5e+12", "log10_rate_constant_per_s": {"rev-vdW-DF2": [8.1, 9.0, 9.6], "r²SCAN+rVV10": [7.4, 8.4, 9.2], "optB88-vdW": [8.4, 9.3, 9.9], "RPBE": [5.8, 7.1, 8.0], "range": [2.6, 2.2, 1.9], "range_without_RPBE": [1.0, 0.9, 0.7]}}}, "in_rev-vdW-DF2": {"apart": {"Rh(cyclo[CCH2CH2CHCHCH2CH2CH])(Cp)*": "Rh to 5 Rh; C to 1 Rh (×8)", "Rh(Cp)*": "Rh to 5 Rh; C to 1 Rh (×4)", "cyclo[CCH2CH2CHCHCH2CH2CH]*": "C to 2 Rh (×3); H to 1 Rh (×2); C to 1 Rh"}, "along_the_path": {"before": {"eV_against_the_top_on_the_structures_mesh": -0.25, "parting_Rh1–C12_Å": 2.08, "bonded": "Rh to 5 Rh; C to 1 Rh (×7); H to 1 Rh"}, "top": {"eV_against_the_top_on_the_structures_mesh": 0.0, "parting_Rh1–C12_Å": 2.57, "bonded": "Rh to 5 Rh; C to 1 Rh (×5); C to 2 Rh (×2)"}, "after": {"eV_against_the_top_on_the_structures_mesh": -0.04, "parting_Rh1–C12_Å": 2.9, "bonded": "Rh to 5 Rh; C to 1 Rh (×5); C to 2 Rh (×2)"}}, "at_the_top": {"bonds_to_the_slab_Å": {"Rh1–Rh(s)": [2.59, 2.62, 2.65, 2.65, 2.67], "C4–Rh(s)": [2.18], "C6–Rh(s)": [2.21], "C8–Rh(s)": [2.15], "C12–Rh(s)": [2.02, 2.38], "C13–Rh(s)": [2.14], "C21–Rh(s)": [2.25, 2.47], "C23–Rh(s)": [2.12]}, "own_bonds_Å": {"Rh1–C2": 2.18, "C2–C4": 1.47, "C4–C6": 1.44, "C6–C8": 1.48, "Rh1–C10": 2.23, "C2–C10": 1.43, "C8–C10": 1.47, "C12–C13": 1.46, "C13–C15": 1.52, "C15–C18": 1.54, "C18–C21": 1.52, "C21–C23": 1.43, "C23–C25": 1.52, "C12–C28": 1.52, "C25–C28": 1.55}, "bader_charge_e": -0.32, "bader_charges_e": {"Rh1": 0.15, "C2": -0.09, "C4": -0.08, "C6": -0.09, "C8": -0.09, "C10": -0.09, "C12": -0.24, "C13": -0.11, "C15": 0.04, "C18": 0.01, "C21": -0.15, "C23": -0.08, "C25": 0.05, "C28": 0.04}, "work_function_eV": {"clean": 5.14, "with_it": 4.15}, "d_band_centre_of_the_bonded_atoms_when_clean_eV": -1.74, "largest_move_of_a_slab_atom_Å": 0.17, "wavenumbers_cm-1": "176i 74 76 94 103 111 117 129 156 159 172 202 229 244 285 316 334 337 353 362 442 487 528 565 584 625 645 704 725 743 749 758 767 777 778 793 822 842 856 863 867 925 938 943 948 961 991 995 1017 1019 1031 1079 1118 1145 1161 1169 1188 1203 1221 1238 1262 1265 1283 1295 1297 1313 1339 1342 1366 1382 1404 1419 1441 1460 2494 2819 2864 2874 2897 2901 2923 2946 2962 2974 3015 3044 3079 3087 3095 3101", "structure_Å": "Rh1 0.00 0.00 0.81; C2 -0.67 -0.88 2.69; H3 0.23 -1.13 3.26; C4 -1.69 -1.88 2.33; H5 -1.63 -2.92 2.63; C6 -2.90 -1.17 2.02; H7 -3.90 -1.61 2.06; C8 -2.66 0.28 2.15; H9 -3.45 0.95 2.49; C10 -1.27 0.42 2.60; H11 -0.89 1.32 3.07; C12 2.19 1.27 1.27; C13 1.47 2.54 1.42; H14 0.37 2.47 1.27; C15 1.82 3.45 2.59; H16 1.81 2.84 3.51; H17 1.01 4.19 2.70; C18 3.15 4.22 2.50; H19 3.42 4.61 3.50; H20 2.92 5.19 1.95; C21 4.37 3.56 1.89; H22 5.21 4.26 1.73; C23 4.78 2.21 2.12; H24 5.86 2.03 2.04; C25 4.05 1.29 3.08; H26 3.73 1.88 3.96; H27 4.75 0.53 3.46; C28 2.83 0.56 2.46; H29 2.06 0.39 3.24; H30 3.15 -0.44 2.12; Rh(s) -0.24 1.41 -1.42; Rh(s) 0.33 -1.28 -1.41; Rh(s) 2.16 0.48 -0.59; Rh(s) -2.40 0.94 0.12; Rh(s) -1.87 -1.77 0.16; Rh(s) 4.06 2.19 0.13; Rh(s) 1.65 3.16 -0.62; Rh(s) 3.52 4.95 0.03"}}, "notes": ["Whatever has over nine atoms other than H is in a wider cell than the rest. Each energy is taken against its own cell's clean slab."], "doubts": ["Some of these results are doubtful; see the notes after them."], "notes_on_the_results": {"doubts": ["Rh(cyclo[CCH2CH2CHCHCH2CH2CH])(Cp)* has a ring that lies on the slab, and holds its Rh by only one carbon, so it's well on the way to splitting.", "Rh(Cp)* has a ring that lies on the slab, and holds its Rh by only one carbon, so it's well on the way to splitting."]}, "run_times": ["a search for a fragment's poses with the learned potential PET-MAD (150 atoms): 5,140 s on 16 vCPUs (Intel Xeon 6975P-C).", "a search for a step's saddles with the learned potential PET-MAD, 2 runs (150 atoms): 3,147 to 4,888 s each on 16 vCPUs (AMD EPYC 9755, Intel Xeon 6975P-C).", "rev-vdW-DF2 search for a saddle and its ends in our DFT code, with the learned potential PET-MAD choosing the steps, 3 runs (150 atoms): 1,585 to 2,598 s each on 16 vCPUs (AMD EPYC, Intel Xeon 6975P-C).", "rev-vdW-DF2 relaxation of a slab in our DFT code (120 atoms): 124 s on 16 vCPUs (AMD EPYC).", "rev-vdW-DF2 single point on a slab in our DFT code, with a search for lower electronic states, 3 runs (120 to 150 atoms): 351 to 1,322 s each on 16 vCPUs (Intel Xeon, Intel Xeon Platinum 8488C).", "r²SCAN+rVV10 single point on a slab in our DFT code, with a search for lower electronic states, 2 runs (120 to 150 atoms): 295 to 636 s each on 16 vCPUs (AMD EPYC, AMD EPYC 9755).", "optB88-vdW single point on a slab in our DFT code, with a search for lower electronic states, 2 runs (120 to 150 atoms): 85 to 195 s each on 16 vCPUs (AMD EPYC, AMD EPYC 9755).", "RPBE single point on a slab in our DFT code, with a search for lower electronic states, 2 runs (120 to 150 atoms): 174 to 228 s each on 16 vCPUs (AMD EPYC 9755, Intel Xeon).", "searches for saddles and their ends with a learned potential, and not DFT (150 atoms): 45 s on one shared H100.", "rev-vdW-DF2 force constants of an adsorbate by finite differences in our DFT code, 5 runs (150 atoms): 2,576 to 3,973 s each on 16 vCPUs (AMD EPYC 9755, Intel Xeon 6975P-C)."]}